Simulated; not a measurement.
{"material": "amorphous AlScO₃ on GaAs", "family": "amorphous insulators on silicon, germanium and other cubic channels", "design": {"channel": "GaAs", "host": "Al", "guest": "Sc", "share": 0.5, "nitrogen": 0}, "what": "one cell of amorphous AlScO₃", "formula": "Al23Sc23O69", "method": "Quenched from the melt with the learned potential PET-MAD, which also gave the vibrations, and relaxed with its cell in r²SCAN (our DFT code). The gap with vibrations is from one snapshot, so its difference from the gap at rest is noisy. A gap is at Γ. It passes over one filled level for every 20 anions, and up to as many empty ones that are spread over fewer than ten atoms. Our DFT code is version 0.2.0, and VASP is version 6.6.1, in our patched build r10. PET-MAD gives forces in two ways, as the gradient of its energy and by a quicker direct prediction, which needn't agree with it. This cell was quenched with the gradient, and the glasses in the method's own check against measurements with the direct forces. The optical permittivity is from r²SCAN in VASP.", "check_against_measurements": {"summary": "This method failed its check, against internal photoemission from one group on 12 channels and photoemission from seven groups on silicon. Between channels, a change in the insulator's conduction edge over the channel's valence edge was 0.68 eV off (root mean square), where 0.5 was allowed and predicting no change gives 0.70. A change of insulator was 0.69 eV off for electrons, against 0.64, and 0.87 for holes, against 0.92. Without silica, both were about twice as far off as predicting no change. Against internal photoemission, the conduction edges of insulators other than silica lay 0.5 eV too low on silicon, on average, and 0.5 eV too high on germanium. Barriers for holes were 0.7 eV too high on average, and Al₂O₃'s and HfO₂'s on silicon 0.9 to 2.3 eV too high. Nine of the alloy channels weren't compared, SiGe among them. The channel's gap, which the barrier for electrons subtracts, is unchecked, as are the density, the permittivity and the bonds.", "properties": {}}, "caveats": ["By our own rule, a cell is partly crystallised if its cations' strongest Bragg peak is over half a perfect crystal's. Glassy ones have 0.15 to 0.4 of it, and some lie between.", "The hybrid's gaps of these glasses can miss those of real films by about 2 eV either way. Silica's is 9.9 eV against a measured 8.9 (Afanas'ev and Stesmans, 2000)."], "quench_ps": 13.8, "partly_crystallised": false, "density_g_cm3": 3.217, "optical_permittivity_zz": 3.319, "gap_ev": {"r2scan": 4.605, "hse06": 5.734, "dielectric_dependent_pbe0": 6.983, "dielectric_dependent_pbe0_with_vibrations": 6.804}, "cations": {"Al": {"anions_around": 4.391, "median_bond_angstrom": 1.79}, "Sc": {"anions_around": 5.652, "median_bond_angstrom": 2.091}}, "largest_force_left_ev_angstrom": 0.015, "structure_from_learned_potential": {"lattice_angstrom": [[11.244, 0.0, 0.0], [0.0, 11.244, 0.0], [0.0, 0.0, 11.244]], "sites_fractional": [["O", 0.4013, 0.0501, 0.5876], ["Al", 0.8962, 0.9042, 0.7954], ["O", 0.5154, 0.9286, 0.7859], ["O", 0.6001, 0.7011, 0.0593], ["Al", 0.2109, 0.5538, 0.899], ["O", 0.1952, 0.1178, 0.9507], ["Sc", 0.5038, 0.8677, 0.0926], ["Sc", 0.8992, 0.1825, 0.9188], ["Sc", 0.8861, 0.1896, 0.2511], ["O", 0.2829, 0.5438, 0.5099], ["O", 0.1199, 0.0236, 0.6016], ["Al", 0.7259, 0.4165, 0.3908], ["O", 0.3739, 0.8158, 0.4242], ["Sc", 0.0819, 0.0211, 0.0634], ["O", 0.0852, 0.9517, 0.2353], ["Sc", 0.4074, 0.0694, 0.7559], ["Al", 0.4423, 0.39, 0.0263], ["Sc", 0.4427, 0.9832, 0.4253], ["O", 0.8742, 0.4417, 0.4527], ["Sc", 0.5456, 0.3186, 0.5541], ["O", 0.3755, 0.7394, 0.145], ["O", 0.4368, 0.6167, 0.3401], ["O", 0.8925, 0.7666, 0.8804], ["O", 0.6074, 0.6896, 0.8092], ["O", 0.6421, 0.9656, 0.4497], ["Sc", 0.6409, 0.5862, 0.6635], ["O", 0.3638, 0.3133, 0.5518], ["O", 0.3668, 0.9657, 0.0314], ["Sc", 0.7181, 0.7716, 0.9303], ["O", 0.9223, 0.7883, 0.1396], ["O", 0.8348, 0.577, 0.0362], ["Sc", 0.7934, 0.6624, 0.1971], ["O", 0.0938, 0.5703, 0.0047], ["O", 0.7569, 0.483, 0.756], ["O", 0.9288, 0.8771, 0.4468], ["O", 0.1954, 0.4199, 0.8089], ["O", 0.6953, 0.5322, 0.2855], ["Al", 0.2501, 0.3945, 0.4647], ["Sc", 0.3568, 0.1393, 0.0462], ["O", 0.0981, 0.6948, 0.5507], ["O", 0.7301, 0.1608, 0.8181], ["Al", 0.9652, 0.6734, 0.6346], ["Al", 0.3384, 0.7325, 0.2939], ["O", 0.8558, 0.3506, 0.9597], ["Al", 0.1606, 0.0689, 0.2989], ["Al", 0.6729, 0.9342, 0.294], ["Sc", 0.9758, 0.445, 0.0525], ["O", 0.2767, 0.059, 0.3961], ["O", 0.7483, 0.2695, 0.3421], ["O", 0.2166, 0.1398, 0.1697], ["O", 0.4882, 0.5044, 0.1281], ["Al", 0.7941, 0.1642, 0.662], ["O", 0.684, 0.4383, 0.5446], ["O", 0.9383, 0.6259, 0.3007], ["Sc", 0.0556, 0.3577, 0.6893], ["Al", 0.8357, 0.4407, 0.6146], ["O", 0.1818, 0.7127, 0.3172], ["O", 0.7312, 0.7914, 0.3078], ["O", 0.1215, 0.4725, 0.3744], ["O", 0.1409, 0.8574, 0.0071], ["Al", 0.1872, 0.2799, 0.9117], ["Al", 0.97, 0.4802, 0.3413], ["O", 0.8801, 0.0333, 0.6542], ["Al", 0.4456, 0.2764, 0.2987], ["Al", 0.4459, 0.6387, 0.0416], ["O", 0.6818, 0.1846, 0.5575], ["O", 0.2959, 0.3247, 0.3275], ["O", 0.6523, 0.925, 0.0088], ["O", 0.1441, 0.3087, 0.5494], ["Sc", 0.2513, 0.1499, 0.5507], ["O", 0.3586, 0.5282, 0.957], ["Sc", 0.7379, 0.8006, 0.4889], ["O", 0.9623, 0.3788, 0.2198], ["Sc", 0.3663, 0.3702, 0.73], ["Al", 0.9846, 0.9502, 0.5712], ["O", 0.9382, 0.1383, 0.085], ["Sc", 0.146, 0.3041, 0.2236], ["O", 0.8832, 0.2935, 0.6576], ["O", 0.5075, 0.2519, 0.7256], ["O", 0.4832, 0.4892, 0.6589], ["Al", 0.2831, 0.8644, 0.9445], ["O", 0.7628, 0.0604, 0.2855], ["Al", 0.6308, 0.9996, 0.8718], ["Al", 0.4774, 0.7774, 0.7868], ["O", 0.8151, 0.6775, 0.5958], ["Al", 0.1639, 0.6134, 0.4364], ["O", 0.0478, 0.2379, 0.8298], ["Al", 0.5373, 0.5217, 0.2745], ["O", 0.3496, 0.2936, 0.9328], ["O", 0.7428, 0.9133, 0.8051], ["O", 0.1294, 0.3418, 0.0478], ["O", 0.5249, 0.9412, 0.2474], ["Sc", 0.1282, 0.0665, 0.7846], ["O", 0.258, 0.9318, 0.7992], ["O", 0.0507, 0.1811, 0.325], ["Sc", 0.0139, 0.731, 0.999], ["O", 0.5361, 0.3907, 0.3645], ["O", 0.4034, 0.7597, 0.9265], ["O", 0.4447, 0.27, 0.1417], ["O", 0.9942, 0.833, 0.6865], ["Sc", 0.01, 0.8021, 0.2982], ["O", 0.3748, 0.7432, 0.674], ["O", 0.9748, 0.5159, 0.6633], ["Al", 0.6742, 0.135, 0.4057], ["O", 0.5167, 0.1621, 0.3806], ["O", 0.2615, 0.1847, 0.7358], ["Al", 0.5927, 0.2417, 0.8547], ["O", 0.1756, 0.6842, 0.8192], ["O", 0.5939, 0.708, 0.5401], ["O", 0.5827, 0.3715, 0.941], ["Sc", 0.7348, 0.4731, 0.9259], ["O", 0.5238, 0.116, 0.9151], ["Sc", 0.2036, 0.7876, 0.6877], ["Sc", 0.4263, 0.6626, 0.5197], ["O", 0.9786, 0.011, 0.8819]]}, "structure_after_r2scan": {"lattice_angstrom": [[11.132, -0.085, 0.03], [-0.085, 11.218, -0.101], [0.03, -0.101, 11.402]], "sites_fractional": [["O", 0.4007, 0.0511, 0.5839], ["Al", 0.897, 0.9009, 0.7967], ["O", 0.5165, 0.9301, 0.7811], ["O", 0.6016, 0.7052, 0.058], ["Al", 0.213, 0.5559, 0.9006], ["O", 0.1946, 0.1204, 0.95], ["Sc", 0.5013, 0.8722, 0.0911], ["Sc", 0.8984, 0.1792, 0.9203], ["Sc", 0.8856, 0.1903, 0.25], ["O", 0.2872, 0.5446, 0.5067], ["O", 0.1215, 0.0218, 0.6047], ["Al", 0.7212, 0.4173, 0.3914], ["O", 0.3727, 0.8185, 0.4207], ["Sc", 0.0826, 0.0219, 0.0643], ["O", 0.0867, 0.9501, 0.2331], ["Sc", 0.4087, 0.0686, 0.7504], ["Al", 0.444, 0.3923, 0.0268], ["Sc", 0.4425, 0.9866, 0.4227], ["O", 0.8723, 0.4452, 0.4527], ["Sc", 0.5442, 0.3172, 0.5597], ["O", 0.3738, 0.7401, 0.1436], ["O", 0.4392, 0.6205, 0.3359], ["O", 0.8909, 0.7662, 0.8815], ["O", 0.6053, 0.6917, 0.808], ["O", 0.6404, 0.9646, 0.4499], ["Sc", 0.6382, 0.5843, 0.6656], ["O", 0.3631, 0.3119, 0.5524], ["O", 0.3615, 0.9671, 0.0344], ["Sc", 0.7151, 0.7758, 0.9292], ["O", 0.921, 0.7878, 0.141], ["O", 0.8383, 0.5754, 0.0369], ["Sc", 0.7931, 0.6618, 0.1956], ["O", 0.0943, 0.5704, 0.0042], ["O", 0.757, 0.4835, 0.7547], ["O", 0.9316, 0.8718, 0.4499], ["O", 0.1947, 0.4198, 0.813], ["O", 0.6976, 0.5315, 0.2857], ["Al", 0.25, 0.3934, 0.4672], ["Sc", 0.357, 0.1419, 0.0423], ["O", 0.1017, 0.6937, 0.5524], ["O", 0.7276, 0.1591, 0.8164], ["Al", 0.9659, 0.6725, 0.6328], ["Al", 0.3389, 0.7327, 0.2908], ["O", 0.859, 0.3499, 0.958], ["Al", 0.1609, 0.0703, 0.2964], ["Al", 0.6738, 0.9306, 0.2978], ["Sc", 0.9767, 0.4443, 0.0568], ["O", 0.2751, 0.0614, 0.3945], ["O", 0.748, 0.2698, 0.3435], ["O", 0.2155, 0.1403, 0.1682], ["O", 0.4916, 0.5079, 0.1273], ["Al", 0.7928, 0.162, 0.6607], ["O", 0.6821, 0.4381, 0.545], ["O", 0.9405, 0.6233, 0.2954], ["Sc", 0.0532, 0.3581, 0.6926], ["Al", 0.8353, 0.4409, 0.6125], ["O", 0.1821, 0.7096, 0.3185], ["O", 0.7326, 0.7891, 0.3114], ["O", 0.1204, 0.4701, 0.3773], ["O", 0.1369, 0.8584, 0.0039], ["Al", 0.1854, 0.2822, 0.9147], ["Al", 0.9684, 0.4794, 0.3411], ["O", 0.8791, 0.0321, 0.6528], ["Al", 0.4462, 0.2765, 0.2984], ["Al", 0.4476, 0.6407, 0.0423], ["O", 0.6809, 0.1828, 0.5569], ["O", 0.2959, 0.3229, 0.3309], ["O", 0.6483, 0.9302, 0.0041], ["O", 0.1431, 0.3092, 0.5537], ["Sc", 0.2492, 0.1494, 0.5502], ["O", 0.36, 0.5301, 0.9594], ["Sc", 0.7395, 0.7994, 0.4903], ["O", 0.9615, 0.376, 0.2209], ["Sc", 0.3633, 0.3639, 0.7335], ["Al", 0.985, 0.9476, 0.5736], ["O", 0.9379, 0.1382, 0.0846], ["Sc", 0.1472, 0.305, 0.2244], ["O", 0.8809, 0.294, 0.6565], ["O", 0.5069, 0.2469, 0.7264], ["O", 0.4856, 0.4786, 0.6692], ["Al", 0.2808, 0.8653, 0.9424], ["O", 0.7646, 0.0581, 0.2883], ["Al", 0.6309, 0.0024, 0.8689], ["Al", 0.4761, 0.7787, 0.7866], ["O", 0.8153, 0.6768, 0.5954], ["Al", 0.1658, 0.6123, 0.4369], ["O", 0.047, 0.2373, 0.8306], ["Al", 0.5383, 0.5222, 0.2731], ["O", 0.3501, 0.2962, 0.9326], ["O", 0.7435, 0.9129, 0.8058], ["O", 0.1301, 0.3421, 0.0508], ["O", 0.5268, 0.9389, 0.2475], ["Sc", 0.1286, 0.067, 0.7853], ["O", 0.2586, 0.9328, 0.7999], ["O", 0.0505, 0.181, 0.3235], ["Sc", 0.0102, 0.728, 0.9996], ["O", 0.5371, 0.3932, 0.3633], ["O", 0.4043, 0.7638, 0.9265], ["O", 0.4434, 0.2737, 0.142], ["O", 0.9946, 0.8319, 0.6878], ["Sc", 0.0109, 0.8008, 0.2977], ["O", 0.3762, 0.744, 0.672], ["O", 0.9758, 0.5168, 0.6635], ["Al", 0.6751, 0.1356, 0.4056], ["O", 0.5171, 0.1623, 0.377], ["O", 0.2631, 0.1848, 0.735], ["Al", 0.5905, 0.2413, 0.8549], ["O", 0.1799, 0.6853, 0.8222], ["O", 0.5954, 0.7037, 0.54], ["O", 0.5853, 0.3712, 0.9416], ["Sc", 0.7401, 0.4719, 0.9233], ["O", 0.5201, 0.1164, 0.9148], ["Sc", 0.2042, 0.7862, 0.6906], ["Sc", 0.4262, 0.672, 0.5127], ["O", 0.9782, 0.0111, 0.8806]]}, "run_times": ["r²SCAN and HSE06 on the channel's crystal in our DFT code (8 atoms): 46 s on 16 vCPUs (Intel Xeon).", "melt and quench of the insulator on the channel with PET-MAD, 10 runs (245 atoms): 588 to 1,411 s each on 16 vCPUs (AMD EPYC, Intel Xeon).", "r²SCAN relaxation of the stack in our DFT code, 10 runs (245 atoms): 208 to 776 s each on 16 vCPUs (AMD EPYC, Intel Xeon).", "melt, quench and vibrations of the glass with PET-MAD, on its energy's gradient, 6 runs (115 atoms): 4,262 to 4,514 s each on 4 vCPUs (AMD EPYC).", "r²SCAN relaxation of the glass in our DFT code, 6 runs (115 atoms): 136 to 219 s each on 16 vCPUs (AMD EPYC, Intel Xeon).", "levels of the glass in our DFT code, once with HSE06 and twice with dielectric-dependent PBE0, 6 runs (115 atoms): 196 to 731 s each on 16 vCPUs (AMD EPYC, Intel Xeon)."]}